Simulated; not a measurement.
{"formula": "Sc3SnO", "space_group": "P4/mbm", "property": "electric field gradients and quadrupole couplings", "method": {"name": "r²SCAN", "program": "dft", "known_error": "In our tests on 74 crystals, 83 quadrupole couplings of various elements lay typically 10% from the measured ones, and within 25% four times in five, though small ones can be far off."}, "notes": ["The gradients are for atoms at rest. Vzz is the tensor's principal value of largest size. A coupling is the size of eQVzz/h, for the isotope's tabulated quadrupole moment Q (Stone, IAEA, INDC(NDS)-0833, 2021). A site's number counts its element's sites in the structure's order.", "Spin–orbit coupling is left out, which can move the gradients at and beside Sn. In our tests it moved some heavy elements' by next to nothing, and Bi's in Bi₂Se₃ by over half."], "caution": "Some of these results are doubtful; see the notes after them.", "structure": {"cell": {"a": 6.143, "c": 4.681}, "sites": [["Sc", "2a", 0, 0, 0], ["Sc", "4h", 0.2037, 0.7037, 0.5], ["Sn", "2d", 0, 0.5, 0], ["O", "2b", 0, 0, 0.5]], "relaxed_in": "r²SCAN", "starting_structure": "a calculated one from the Alexandria database"}, "values": {"sites": {"Sc1": {"Vzz_1e21_V_per_m2": -0.26, "asymmetry": 0.0, "Vzz_axis": "along c (towards a neighbouring O)", "isotope": "45Sc", "quadrupole_coupling_size_MHz": 1.37, "highest_NQR_line_MHz": 0.293}, "Sc2": {"Vzz_1e21_V_per_m2": -2.61, "asymmetry": 1.0, "isotope": "45Sc", "quadrupole_coupling_size_MHz": 13.9, "highest_NQR_line_MHz": 2.65}, "Sn": {"Vzz_1e21_V_per_m2": 9.35, "asymmetry": 0.68}, "O": {"Vzz_1e21_V_per_m2": 2.33, "asymmetry": 0.0, "isotope": "17O", "quadrupole_coupling_size_MHz": 1.44, "highest_NQR_line_MHz": 0.433}}}, "ground_state": {"method": "r²SCAN", "program": "dft", "energy_above_hull_meV_per_atom": 61, "magnetic_order": "none"}, "notes_on_the_results": {"notes": ["At Sn and O, a coarser mesh of k-points may change the gradient by up to a quarter, or by 0.04 × 10²¹ V/m² where it is small.", "Where the asymmetry is near 1, Vzz's sign and axis say little."]}, "run_times": {"this_property": ["r²SCAN single point with electric field gradients, 2 runs (10 atoms): 7 s (1,134 k-points) and 10 s (2,200 k-points) on 16 vCPUs (AMD EPYC)."]}}